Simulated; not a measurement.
{"material": "amorphous Nb₇₀Si₃₀", "nominal_atomic_percent": {"Nb": 70, "Si": 30}, "how_its_cells_were_made": "The learned potential PET-MAD-S 1.6 cooled 6 melts of about 100 atoms (starting temperature 2500 to 2700 K) at 28 to 30 K/ps, with its pressure corrected to DFT's, to 45% of their starting temperature, and then to 300 K in a few ps. VASP, in r²SCAN at one k-point, without spin, then relaxed each glass's atoms and volume at 0 K. So fast a quench leaves more disorder than a real glass has, and the composition may really crystallise or unmix.", "cell": "Number 6 of 6. One cell's values scatter about the glass's.", "atoms_in_the_cell": {"Nb": 70, "Si": 30}, "structure": {"method": "A learned potential's quench, relaxed in r²SCAN by VASP.", "cubic_cell_side_angstrom": 11.901, "positions_angstrom": {"Nb": [[7.09, 11.69, 8.91], [10.76, 4.69, 3.61], [8.58, 8.41, 5.63], [6.25, 0.41, 11.57], [5.52, 5.43, 2.43], [1.77, 8.35, 2.92], [10.83, 9.16, 0.39], [6.86, 4.81, 8.36], [11.65, 0.32, 4.96], [3.79, 2.3, 10.91], [3.61, 8.16, 5.81], [8.31, 3.07, 3.01], [8.82, 4.33, 10.37], [8.18, 4.69, 5.66], [6.32, 7.76, 1.07], [5.81, 2.69, 1.47], [4.09, 9.46, 0.87], [8.18, 9.56, 11.35], [1.1, 3.71, 4.78], [1.4, 10.17, 4.95], [4.32, 0.33, 8.62], [2.37, 5.95, 7.48], [4.69, 6.95, 8.65], [5.75, 0.25, 6.04], [6.42, 2.69, 10.09], [2.89, 1.24, 5.87], [5.76, 9.7, 10.17], [10.87, 9.55, 7.13], [11.49, 10.98, 2.37], [3.03, 6.52, 1.23], [1.63, 1.02, 0.73], [1.09, 3.92, 1.1], [6.17, 7.36, 4.64], [9.03, 11.89, 0.96], [6.85, 0.38, 3.27], [1.61, 9.94, 0.06], [8.6, 11.32, 5.97], [5.67, 3.8, 4.56], [2.61, 5.2, 10.56], [3.24, 9.61, 9.17], [11.08, 2.37, 8.9], [10.05, 2.47, 5.53], [8.56, 9.44, 2.75], [1.92, 1.09, 3.38], [9.43, 6.65, 7.81], [1.22, 11.54, 7.61], [3.33, 5.93, 4.39], [4.3, 0.33, 1.61], [4.23, 10.43, 4.05], [8.26, 1.89, 7.79], [0.57, 7.16, 5.39], [0.15, 6.58, 0.55], [9.92, 11.28, 9.54], [11.02, 2.15, 2.54], [11.67, 5.02, 9.87], [1.59, 7.57, 10.29], [5.48, 2.7, 7.2], [10.16, 7.67, 10.2], [8.25, 6.24, 3.11], [10.82, 7.64, 2.98], [0.28, 9.7, 9.6], [1.43, 0.44, 10.02], [7.27, 7.17, 9.99], [10.89, 2.14, 11.65], [2.22, 3.03, 8.23], [10.04, 4.78, 1.0], [3.21, 3.48, 3.09], [11.56, 4.77, 6.72], [5.89, 9.55, 7.15], [5.49, 5.2, 11.17]], "Si": [[10.62, 9.79, 4.56], [3.77, 4.13, 0.76], [9.0, 7.39, 0.85], [9.4, 0.41, 3.6], [2.24, 10.77, 2.38], [1.11, 5.83, 3.0], [4.35, 7.93, 3.0], [8.39, 9.27, 8.48], [5.05, 5.63, 6.42], [0.01, 7.14, 8.16], [10.0, 6.41, 5.24], [4.38, 4.26, 8.96], [3.69, 11.5, 11.05], [6.92, 7.13, 7.23], [8.72, 1.47, 10.34], [6.74, 10.02, 4.66], [10.54, 0.42, 7.3], [4.58, 1.36, 3.9], [0.47, 2.07, 6.7], [4.35, 7.56, 11.05], [3.38, 3.86, 5.99], [1.21, 2.96, 10.6], [11.46, 11.55, 11.67], [1.54, 8.82, 7.3], [9.46, 4.1, 7.89], [7.52, 5.14, 0.79], [7.52, 2.01, 5.29], [3.53, 10.68, 6.63], [8.24, 2.61, 0.44], [6.52, 10.42, 1.41]]}}, "density": {"method": "The volume that VASP's r²SCAN gave after the learned potential's quench.", "known_error": "Against 31 measured amorphous metals it was 3% high on average, and its root-mean-square error in a change was 9%.", "g_per_cm3": 7.24}, "resistivity": {"method": "Calculated by the Kubo–Greenwood formula, in r²SCAN without spin, by our plane-wave PAW DFT code, at 500 eV on a shifted 3×3×3 mesh. The formula's delta function is broadened to a half-width of 0.1 eV at 1/e of its height. The conductivity is averaged over the axes. The structure is VASP's relaxed one, with no thermal motion, so the temperature enters only by the Fermi function. Spin–orbit coupling, localisation beyond the cell, and a real sample's impurities, voids and surfaces are left out.", "known_error": "It narrowly missed our bar on 93 measured amorphous metals with under 40% of Mn, Fe and Co. It was about 10% low on average, and the root-mean-square error of the logarithm was 26% (32% among films), against 53% for one constant. By a split made afterwards, the 71 that are based on transition metals give 21% against 28%, with 83% of clearly different pairs in the right order, where our bar is 85%. All ten that measure over 300 µΩ cm came out at 0.4 to 0.7 of that. Only one of the 93 held nitrogen, and none was a boride or phosphide of an early transition metal.", "cautions": ["Some of these results are doubtful; see the notes after them."], "at_300_k_microohm_cm": 184.0, "at_other_broadenings_microohm_cm": {"0.05 eV": 211.0, "0.2 eV": 169.0, "0.4 eV": 156.0}, "notes_on_the_results": {"cautions": ["In this cell, the program found no broadening at which the conductivity is level at 300 K.", "Among the checked alloys that were calculated at 100 to 200 µΩ cm, one constant did as well as this method (22%), so a small difference from another such alloy may not be real."]}}, "density_of_states": {"method": "Our sums over the same levels, in r²SCAN without spin, by our plane-wave PAW DFT code, each broadened by exp(−x²/s²) with s = 0.15 eV, and counting both spins.", "known_error": "It wasn't checked against measurements. A measured Sommerfeld coefficient is larger than the bare one, by the electrons' coupling to vibrations and spins.", "at_the_fermi_level_per_ev_and_atom": 0.58}, "run_times": ["r²SCAN ground state and Kubo–Greenwood sums in our DFT code (100 atoms): 173 s on 16 vCPUs (AMD EPYC)."]}